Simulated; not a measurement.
{"formula": "Ti6FeAs2", "space_group": "P-62m", "property": "magnetic moments under pressure", "method": {"name": "r²SCAN, from cells of slightly less and more volume with the shape and atoms relaxed, at 0 K", "program": "dft", "known_error": "In our tests of r²SCAN on three strongly magnetic metals, the net moment's fall with pressure was within 12% of the measured one in two of them, but three times too small in YFe₂, and in 29 crystals whose d ln m/d ln V was 1 or more, another meta-GGA found no magnetic order in half, and typically differed by a factor of two in the rest."}, "notes": ["The remaining notes are on the crystal's structure and ground state.", "r²SCAN puts the magnetic metals Cr, Fe and Co too low in energy beside many of their compounds, so one that has been made can seem unstable, most of all where that element is among its competing phases.", "r²SCAN can give a metal moments that are too large, or that the real one lacks, and can choose the wrong order."], "caution": "The crystal's structure or ground state is in some doubt; see the notes after the results.", "values": {"log_moment_slope_with_log_volume": 6.51, "hydrostatic_bulk_modulus_GPa": 137}, "structure": {"cell": {"a": 6.968, "c": 3.323}, "sites": [["Ti", "3f", 0.4088, 0, 0], ["Ti", "3g", 0.752, 0, 0.5], ["Fe", "1a", 0, 0, 0], ["As", "2d", "1/3", "2/3", 0.5]], "relaxed_in": "r²SCAN", "starting_structure": "a calculated one from the Open Quantum Materials Database"}, "ground_state": {"method": "r²SCAN", "program": "dft", "energy_above_hull_meV_per_atom": 44, "magnetic_order": "antiferromagnetic", "kind_of_order_is_decided_in_this_method": false}, "notes_on_the_results": {"notes": ["With 2% less and more volume (steps of 0.02 in ln V), and the shape and atoms relaxed, in the same magnetic order, the pressure changes by +2.89 and −2.61 GPa, which is a bulk modulus of 137 GPa. Each 1% of volume changes a by 0.25% and c by 0.51%.", "The integral of the spin density's size, which is 0.29 μB per atom, changes by −12.95% when squeezed and by +13.10% when stretched, so d ln m/d ln V is 6.51.", "The remaining notes are on the crystal's structure and ground state.", "The magnetic order is undecided, since the lowest states are too close to rank with confidence."]}, "run_times": {"this_property": ["r²SCAN relaxation in a fixed cell, 10 runs (18 atoms, 300 k-points, spin-polarised): from 99 s (2 steps) to 2.8 min (4 steps) on 16 vCPUs (AMD EPYC), summing to 21 min."]}}